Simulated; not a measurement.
{"formula": "YPd2Pt3", "space_group": "P6/mmm", "property": "Bader charges", "method": {"name": "r²SCAN, with Bader's analysis of the density", "program": "our DFT code", "known_error": "In our tests on over 100 crystals, our DFT code's and VASP's mean charges of an element differed by 0.01 e in the median, and by about 0.3 e at most, in perchlorates, where our DFT code's match a calculation with all the electrons."}, "notes": ["A Bader charge is not an oxidation state: in a salt it's usually smaller, and in an alloy it also counts how the atoms share the space.", "Our own script averages the atoms' charges, and gives any maximum of the density on a bond between two like atoms of a non-metal or metalloid to those atoms.", "Electrons between the atoms, as in an electride, count as an atom's unless the density has a maximum there.", "The values leave out spin–orbit coupling."], "structure": {"cell": {"a": 5.279, "c": 4.447}, "sites": [["Y", "1a", 0, 0, 0], ["Pd", "2c", "1/3", "2/3", 0], ["Pt", "3g", 0.5, 0, 0.5]], "relaxed_in": "r²SCAN", "starting_structure": "a calculated one from the Alexandria database"}, "values": {"mean_charges_e": {"Y": 1.96, "Pd": -0.28, "Pt": -0.47}, "mean_basin_volumes_Å3": {"Y": 15.3, "Pd": 16.6, "Pt": 19.6}}, "ground_state": {"method": "r²SCAN", "program": "our DFT code", "energy_above_hull_meV_per_atom": 37, "magnetic_order": "none"}, "run_times": {"this_property": ["Our DFT code, r²SCAN single point with Bader charges (6 atoms, 1,100 k-points): 12 s on 4 vCPUs (AMD EPYC)."]}}